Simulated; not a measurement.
{"defect": "interstitial H", "place": "0.4 Å into the monolayer WS₂ from interface 2, monolayer WS₂ over amorphous HfO₂", "stack": "amorphous HfO₂ on monolayer WS₂", "series": ["interstitial H in a stack of amorphous HfO₂ on monolayer WS₂, by its depth at interface 2, monolayer WS₂ over amorphous HfO₂"], "model": "The clean cell has 198 atoms and is 12.7 × 11.0 Å in the plane. It repeats 6 Å of monolayer WS₂ and 13 Å of amorphous HfO₂, with no vacuum. The periodic stack alternates unstrained monolayer WS₂ with amorphous HfO₂, whose outermost O atoms are 11 Å apart, across van der Waals gaps. One S atom has a weak bond of 2.9 Å to an exposed Hf. The oxide's faces have 2.9 hydroxyl groups per nm². The oxide was melted and quenched alone, between flat walls, on the learned potential NEP89, and then annealed on the learned potential PET-MAD, while a restraint kept the film from polarising along the normal. This one was chosen from 8 that r²SCAN+rVV10 relaxed, by their energies, gaps, built-in fields and odd coordinations. It was made with Mo, of which W then replaced all. r²SCAN+rVV10 aged it by keeping whichever of 294 local disturbances lowered it without ordering the glass further, and relaxed its atoms and its period. It is one model of many possible local structures.", "method": "Plane-wave PAW DFT in our DFT code, with waves that fade out about a cutoff of 510 eV and end at 561, the one k-point (¼, ¼, ¼) and 0.01 eV of Gaussian smearing. The meta-GGA r²SCAN and the screened hybrid HSE06 each relaxed all the atoms, at a fixed lattice. In this stack r²SCAN has rVV10 and HSE06 has D3(BJ), and the others have no dispersion. In the model that corrects for periodic images, the sheet has its bulk crystal's permittivities over one layer's spacing, and a further 0.6 Å of vacuum, with smoothed edges, parts it from the insulator on each side. That width was fitted to the far atoms' potentials in 58 charged states of such stacks with glasses, and in five with h-BN. The learned potential PET-MAD, which knows no charge, relaxed 160 starts near this site and proposed 25 forms. Rough neutral single points, and then the relaxed states' orbitals, suggested which charges could be stable with the Fermi level between about -1.3 and 3.7 eV on HSE06's scale below. No charge past ±4 was tried, nor past ±2 in a cell that differs from the clean one only by an O atom or an added H. r²SCAN relaxed the likeliest forms, and some that were built by rule, with the charge +1, 0 or −1. In each charge that it held, it also relaxed any new form among the lowest two that another learned potential found from those forms and 32 or more distortions. That search had two rounds, whose starts and forms are counted together, repeats included. The second had more and other distortions, and handed up to twice as many forms to r²SCAN. HSE06 relaxed the lowest of them and further starts, with the charge +1, 0 or −1. Each charge's lowest state was then solved again, in every functional, with a free spin and a search for lower electronic states. A charge counts only if it stays at the defect. Its periodic images are removed by this study's own solution of Komsa and Pasquarello's model, with a Gaussian charge and a fitted dipole between layers of calculated permittivity, lined up at the far atoms. As a check, HSE06 relaxed each state again in a cell of twice the area, without that search. A layer's band edges are calculated apart, in the same functional on a k-mesh, and lined up by the potential at its inner atoms. They are the bulk material's, and lack a thin layer's confinement, though a monolayer's are those of the lone sheet. A crystal's have r²SCAN's shift from spin–orbit coupling, which nothing else has, and a glass's lie in the tails of its bands. No energy has vibrations or temperature.", "known_errors": "Against 10 measured levels of dangling bonds at Si and SiC under SiO₂, HSE06 was 0.58 eV off on average (28% of the gap). That failed our check, as it did no better between like cases than predicting no change. On Si its +1/0 levels were on average 0.31 eV too low (28%), and its 0/−1 levels 0.13 eV too high (12%). On SiC those of a C adatom over a second-layer C, which may not be the measured centre, were 2.01 eV too high (62%). Against 46 measured levels of main-group defects in bulk crystals, placed in the middle of such stacks' channels, HSE06 gave a value for 43, and was 0.13 eV off on average (7% of the gap). That missed our marks, but beat predicting no change between like cases. Against 24 measured levels of transition metals placed likewise, HSE06 was 0.18 eV off on average (13% of the gap). That passed our check. Against 9 measured levels in insulators, which are less surely assigned, HSE06 gave a value for 7, and was 0.54 eV off on average (8% of the insulator's calculated gap), mostly too low. That missed our marks, but beat predicting no change between like cases. Against 36 measured valence offsets at insulators, HSE06 was 0.73 eV off on average (36% of their size), mostly too low. That missed our marks, but beat predicting no change between like cases. HSE06's isotropic hyperfine couplings were a median of 22% from 9 measured ones. That missed our marks, but beat predicting no change between like cases. A 4×4 k-mesh moved r²SCAN's formation energies of seven defects by up to 0.03 eV (about 1%) in a stack on Si that is 12 Å wide, and a Si vacancy's by 0.18 eV (about 5%) in one of 11 Å. The search for forms had one round unless the method says two, and it can miss a lower one, above all in a glass. After one round, a harder search put some charge over 0.1 eV lower in r²SCAN in 18 of 70 random defects, by 0.55 eV on average (19% of those formation energies) and up to 1.3. After two, a third round did so in 8 of 50 others, by 0.47 eV on average (23% of those formation energies) and up to 1.0. A state with fewer than two unpaired electrons had our DFT code's light search for lower electronic states, and its standard one lowered none of 180 such states. In 139 defects, VASP's r²SCAN levels on the same structures differed by 0.02 eV on average (0.8% of the first layer's HSE06 gap).", "notes": ["In charge 0 the atoms ended in different forms in HSE06 and r²SCAN, so part of their difference is one of structure.", "At a level outside the gap of monolayer WS₂, one of the two charges would in time give its carrier to those bands. It stays at the defect here, since this thin cell's gap is wider or its own atoms hold it."], "conventions": "Edges, levels and orbitals count from each functional's own valence edge of monolayer WS₂, where that layer comes nearest to the defect. A formation energy has the Fermi level there, and exchanges atoms with H₂ molecules. Atoms keep their numbers in the clean stack. The near atoms' places count from the defect's centre, with z across the layers. Each is at its periodic image nearest that, so a bond may cross the cell's edge. An IAO charge is an atom's charge in our DFT code's intrinsic atomic orbitals. A distortion leaves out any shift of the whole sheet against the film.", "band_edges_eV": {"HSE06": {"monolayer WS₂": {"valence": 0.0, "conduction": 2.07}, "amorphous HfO₂": {"valence": -1.35, "conduction": 4.21}}, "HISS": {"monolayer WS₂": {"valence": 0.0, "conduction": 2.15}, "amorphous HfO₂": {"valence": -1.79, "conduction": 4.57}}, "TASK": {"monolayer WS₂": {"valence": 0.0, "conduction": 1.78}, "amorphous HfO₂": {"valence": -0.77, "conduction": 4.54}}, "r²SCAN": {"monolayer WS₂": {"valence": 0.0, "conduction": 1.71}, "amorphous HfO₂": {"valence": -0.87, "conduction": 3.54}}}, "lowest held charges as the Fermi level rises through the gap of monolayer WS₂": {"HSE06": ["+1"], "HISS": ["+1"], "TASK": ["+1"], "r²SCAN": ["+1"]}, "charge_transition_levels": [{"charges": "+1/0", "eV": {"HSE06": 4.19, "HISS": 4.42}, "against monolayer WS₂": {"over the conduction edge": ["HSE06", "HISS", "TASK", "r²SCAN"]}, "in_HSE06": {"both_charges_can_be_the_lowest": false, "note": "The two charges differ in their bonds, so the distortion and any relaxation energy include that rebonding, which may have a barrier.", "from the edges of monolayer WS₂, eV": {"over_valence": 4.19, "under_conduction": -2.12}, "from the edges of amorphous HfO₂, eV": {"over_valence": 5.54, "under_conduction": 0.02}, "at the fixed atoms of charge 0": {"vertical_level_eV": 0.65, "relaxation_energy_eV": 3.53}, "eV in a cell of twice the area": 4.23}}, {"charges": "+1/−1", "eV": {"HSE06": 2.72, "HISS": 2.9, "TASK": 2.6, "r²SCAN": 2.3}, "against monolayer WS₂": {"over the conduction edge": ["HSE06", "HISS", "TASK", "r²SCAN"]}, "in_HSE06": {"both_charges_can_be_the_lowest": true, "note": "The two charges differ in their bonds, so the distortion and any relaxation energy include that rebonding, which may have a barrier.", "from the edges of monolayer WS₂, eV": {"over_valence": 2.72, "under_conduction": -0.65}, "from the edges of amorphous HfO₂, eV": {"over_valence": 4.07, "under_conduction": 1.49}, "eV in a cell of twice the area": 2.75}}, {"charges": "0/−1", "against monolayer WS₂": {"in the gap": ["HSE06", "HISS", "TASK", "r²SCAN"]}, "in_HSE06": {"both_charges_can_be_the_lowest": false, "mass_weighted_distortion_angstrom_root_u": 5.2, "note": "The two charges differ in their bonds, so the distortion and any relaxation energy include that rebonding, which may have a barrier.", "from the edges of monolayer WS₂, eV": {"under_conduction": 0.82}, "from the edges of amorphous HfO₂, eV": {"over_valence": 2.59, "under_conduction": 2.96}, "at the fixed atoms of charge 0": {"vertical_level_eV": 1.87, "relaxation_energy_eV": 0.63}, "at the fixed atoms of charge −1": {"vertical_level_eV": 0.22, "relaxation_energy_eV": 1.03}}}], "U = E(q+1) + E(q−1) − 2E(q), in eV, by q": {"0": {"TASK": -2.89}}, "charge_states": [{"charge": "+1", "formation_energy_eV": {"HISS": -2.53, "r²SCAN": -1.9}, "in_HSE06": {"net_spin_moment_mu_B": 0, "atoms": [{"atom": "H199", "bonds_angstrom": {"O136": 0.961}, "iao_charge": 0.36}, {"atom": "Hf49", "bonds_angstrom": {"O131": 2.026, "O152": 2.059, "O115": 2.093, "O96": 2.102, "O109": 2.18, "O134": 2.191}, "iao_charge": 1.58, "iao_charge_in_the_clean_stack": 1.61}, {"atom": "O189", "bonds_angstrom": {"H196": 0.956, "Hf81": 2.141, "Hf82": 2.173}, "bond_angles_degrees": [97.0, 120.7, 124.6], "iao_charge": -0.79, "iao_charge_in_the_clean_stack": -0.79}, {"atom": "Hf82", "bonds_angstrom": {"O146": 2.003, "O103": 2.011, "O142": 2.063, "O131": 2.12, "O189": 2.173, "O125": 2.197}, "iao_charge": 1.53, "iao_charge_in_the_clean_stack": 1.57}, {"atom": "O136", "bonds_angstrom": {"H199": 0.961, "Hf76": 2.093, "Hf81": 2.264}, "bond_angles_degrees": [107.9, 122.0, 130.0], "iao_charge": -0.78, "iao_charge_in_the_clean_stack": -0.84}], "new_bonds_angstrom": {"O136–H199": 0.96}, "broken_bonds_angstrom": {"Hf49–O189": 3.39, "Hf82–O136": 3.13}, "largest_move_of_a_host_atom_angstrom": {"within 5 Å": 0.69, "beyond": 0.16}, "included_correction_for_periodic_images_eV": 0.04, "near_atoms_angstrom": {"S16": [-1.01, -0.55, 1.17], "H199": [-1.36, -1.66, -0.88], "S28": [2.17, -0.55, 1.16], "S3": [0.57, 2.19, 1.18], "O146": [-1.22, 0.86, -2.6], "O136": [-1.24, -2.15, -1.7], "W26": [0.59, -1.48, 2.71], "W1": [-1.0, 2.74], "S14": [0.58, -3.32, 1.16], "O135": [1.11, -0.55, -3.37], "S31": [-2.59, 2.2, 1.21], "O149": [-0.06, 2.99, -2.03], "Hf66": [0.69, 1.48, -3.31], "W6": [2.16, 2.73], "Hf76": [0.5, -2.54, -2.8], "Hf82": [-3.1, 0.17, -2.67], "O181": [2.57, -2.31, -2.25], "O189": [-3.62, -1.55, -1.44], "O125": [-3.53, 2.16, -1.85], "H196": [-4.44, -1.57, -0.95], "Hf81": [-2.99, -3.06, -2.82], "O142": [-3.05, -1.42, -3.99], "O109": [5.05, -0.77, -1.88], "O103": [-3.13, 1.43, -4.23], "O131": [-5.21, -2.68], "O152": [4.69, -2.37, -3.7], "O115": [5.12, 0.21, -4.33], "O96": [-5.3, -3.09, -3.4], "Hf49": [-6.27, -1.24, -3.53], "O134": [-6.06, -1.86, -5.62]}}, "change of HSE06's formation energy in a cell of twice the area, eV": -0.04, "higher_forms_without_the_electronic_search": {"HSE06": [{"eV_higher": 0.25, "net_spin_moment_mu_B": 0, "new_bonds_angstrom": {"O146–H199": 0.96}}], "r²SCAN": [{"eV_higher": 0.13, "net_spin_moment_mu_B": 0, "new_bonds_angstrom": {"O146–H199": 0.97}}, {"eV_higher": 1.07, "net_spin_moment_mu_B": 0, "new_bonds_angstrom": {"Hf76–H199": 2.18, "O147–H199": 1.02}}, {"eV_higher": 1.13, "net_spin_moment_mu_B": 0, "new_bonds_angstrom": {"Hf49–O142": 2.56, "Hf66–H199": 2.14, "O135–H199": 1.06}, "broken_bonds_angstrom": {"Hf87–O135": 2.92}}]}}, {"charge": "0", "formation_energy_eV": {"HSE06": 1.77, "HISS": 1.9}, "in_HSE06": {"net_spin_moment_mu_B": 1, "atoms": [{"atom": "H199", "bonds_angstrom": {"S16": 1.399}, "iao_charge": 0.06}, {"atom": "W48", "bonds_angstrom": {"S15": 2.368, "S46": 2.369, "S43": 2.373, "S47": 2.398, "S44": 2.401, "S16": 2.661}, "iao_charge": 0.38, "iao_charge_in_the_clean_stack": 0.42}], "new_bonds_angstrom": {"S16–H199": 1.4}, "largest_move_of_a_host_atom_angstrom": {"within 5 Å": 0.15, "beyond": 0.11}, "hirshfeld_spins": {"W48": 0.51, "S16": 0.15, "H199": 0.1}, "hyperfine_couplings_MHz": [{"atom": "H199", "isotope": "H-1", "isotropic": 306.5, "principal_values": [305.9, 306.4, 307.2]}, {"atom": "S16", "isotope": "S-33", "isotropic": 194.4, "principal_values": [178.3, 197.2, 207.7]}, {"atom": "W48", "isotope": "W-183", "isotropic": 36.1, "principal_values": [1.7, 36.2, 70.4]}, {"atom": "W1", "isotope": "W-183", "isotropic": -9.9, "principal_values": [-12.3, -10.6, -6.9]}], "localised_orbitals": [{"eV": 0.62, "spin": "up", "filling": 1.0, "share_on_the_near_atoms": 0.35, "largest_shares": {"W48": 0.34, "S16": 0.13, "H199": 0.12}}, {"eV": 1.91, "spin": "down", "filling": 0.0, "share_on_the_near_atoms": 0.39, "largest_shares": {"W48": 0.22, "H199": 0.11, "S16": 0.1, "W1": 0.05}}], "included_correction_for_periodic_images_eV": 0.0, "near_atoms_angstrom": {"H199": [0.0, 0.0, 0.0], "S16": [-0.83, -0.53, 0.99], "S3": [0.66, 2.16, 1.16], "S28": [2.27, -0.58, 1.14], "O146": [-1.18, 0.94, -2.57], "W1": [-0.92, 1.23, 2.68], "W26": [0.66, -1.51, 2.65], "O136": [-1.6, -1.72, -2.06], "S31": [-2.53, 2.16, 1.17], "O135": [1.07, -0.51, -3.37], "S14": [0.65, -3.37, 1.13], "O149": [-0.01, 3.02, -1.99], "Hf66": [0.71, 1.53, -3.3], "Hf76": [-2.46, -2.76], "W6": [2.23, 1.23, 2.71], "Hf82": [-2.99, 0.01, -2.65], "O181": [2.49, -2.26, -2.2], "W48": [-2.55, -1.55, 2.75], "S47": [-4.1, -0.6, 1.2], "S15": [-0.92, -0.62, 4.2], "S44": [-2.53, -3.34, 1.16], "S46": [-4.13, -0.62, 4.25], "S43": [-2.54, -3.38, 4.26]}}, "change of HSE06's formation energy in a cell of twice the area, eV": 0.0}, {"charge": "−1", "formation_energy_eV": {"HSE06": 3.01, "HISS": 3.27}, "in_HSE06": {"net_spin_moment_mu_B": 0, "atoms": [{"atom": "H199", "bonds_angstrom": {"Hf76": 1.928}, "iao_charge": -0.41}], "new_bonds_angstrom": {"Hf76–H199": 1.93}, "largest_move_of_a_host_atom_angstrom": {"within 5 Å": 0.22, "beyond": 0.26}, "localised_orbitals": [{"eV": 0.45, "spin": "both", "filling": 1.0, "share_on_the_near_atoms": 0.78, "largest_shares": {"H199": 0.52}}], "included_correction_for_periodic_images_eV": 0.06, "near_atoms_angstrom": {"S16": [-0.87, -0.69, 1.14], "H199": [0.46, -1.76, -0.8], "S3": [0.69, 2.04, 1.18], "S28": [2.27, -0.7, 1.16], "O146": [-1.21, 0.99, -2.62], "W1": [-0.89, 1.12, 2.73], "O136": [-1.84, -1.6, -2.1], "W26": [0.69, -1.62, 2.71], "S31": [-2.47, 2.05, 1.19], "Hf76": [0.21, -2.36, -2.61], "O135": [1.08, -0.46, -3.36], "O149": [-0.03, 3.06, -1.98], "Hf66": [0.7, 1.57, -3.28], "S14": [0.7, -3.45, 1.16], "W6": [2.27, 1.13, 2.73], "Hf82": [-3.05, 0.07, -2.67], "O181": [2.58, -2.24, -2.26]}}, "change of HSE06's formation energy in a cell of twice the area, eV": 0.03, "higher_forms_without_the_electronic_search": {"r²SCAN": [{"eV_higher": 0.48, "net_spin_moment_mu_B": 0, "new_bonds_angstrom": {"Hf49–O142": 2.06, "Hf80–H199": 1.96, "Hf81–H199": 2.06}, "broken_bonds_angstrom": {"Hf49–O134": 2.92, "Hf61–O175": 3.13, "Hf76–O136": 3.14, "Hf80–O142": 3.37, "Hf82–O189": 3.22}}, {"eV_higher": 0.56, "net_spin_moment_mu_B": 0, "new_bonds_angstrom": {"Hf49–O142": 2.16, "Hf76–H199": 2.46, "Hf80–H199": 1.88, "Hf81–H199": 2.06}, "broken_bonds_angstrom": {"Hf80–O142": 3.03}}, {"eV_higher": 0.61, "net_spin_moment_mu_B": 0, "new_bonds_angstrom": {"Hf50–O115": 2.44, "Hf50–H199": 2.01, "Hf54–O118": 2.77, "Hf55–H199": 2.23, "Hf58–O159": 2.54, "Hf86–O106": 1.99, "Hf87–H199": 1.88, "Hf92–O145": 2.41, "Hf93–O130": 2.4}, "broken_bonds_angstrom": {"Hf50–O151": 3.11, "Hf87–O106": 3.35, "Hf92–O174": 3.05}}, {"eV_higher": 0.93, "net_spin_moment_mu_B": 0, "new_bonds_angstrom": {"Hf49–O142": 2.17, "Hf64–H199": 1.99, "Hf80–O147": 2.37, "Hf82–H199": 1.82}, "broken_bonds_angstrom": {"Hf80–O142": 2.99, "Hf82–O189": 2.95}}, {"eV_higher": 1.07, "net_spin_moment_mu_B": 0, "new_bonds_angstrom": {"Hf76–H199": 2.1, "Hf80–O147": 2.43, "Hf82–H199": 1.9}, "broken_bonds_angstrom": {"Hf82–O125": 3.2}}]}}], "agreement_of_the_functionals": {"formation_energies_of_one_sign": "3 of 3"}, "run_times": ["r²SCAN relaxation in our DFT code, 27 runs (198 to 199 atoms): 143 to 2,332 s each on 16 vCPUs (AMD EPYC, AMD EPYC 9755, Intel Xeon, Intel Xeon 6975P-C).", "search of the defect's forms with the learned potential PET-MAD, 2 runs (199 atoms): 570 to 917 s each on 16 vCPUs (AMD EPYC, Intel Xeon).", "r²SCAN single point with a search for lower states in our DFT code, 6 runs (198 to 199 atoms): 217 to 663 s each on 16 vCPUs (AMD EPYC, Intel Xeon).", "r²SCAN rough single points on the proposed forms in our DFT code, 7 runs (199 atoms): 32 to 403 s each on 16 vCPUs (AMD EPYC, AMD EPYC 9R45, Intel Xeon).", "relaxations with a learned potential, and not DFT, 6 runs (199 atoms): 9 to 18 s each on one shared H100.", "HSE06 relaxation in our DFT code, 4 runs (198 to 199 atoms): 745 to 1,590 s each on 16 vCPUs (AMD EPYC, Intel Xeon).", "HSE06 single point with a search for lower states in our DFT code (198 atoms): 57 s on one H200.", "HSE06 relaxation in our DFT code, 2 runs (199 atoms): 2,621 to 2,746 s each on 32 vCPUs (AMD EPYC, Intel Xeon).", "HSE06 single point with a search for lower states in our DFT code, 3 runs (199 atoms): 1,181 to 2,402 s each on 32 vCPUs (AMD EPYC, Intel Xeon).", "HISS single point with a search for lower states in our DFT code, 4 runs (198 to 199 atoms): 73 to 91 s each on one H100.", "TASK single point with a search for lower states in our DFT code, 3 runs (199 atoms): 19 to 26 s each on one H100.", "TASK single point with a search for lower states in our DFT code (198 atoms): 602 s on 16 vCPUs (AMD EPYC).", "HSE06 single point with a search for lower states in our DFT code, 3 runs (199 atoms): 50 to 73 s each on one H100.", "r²SCAN relaxation in our DFT code (198 atoms): 15 s on one H100.", "HSE06 relaxation in our DFT code (396 atoms): 54 s on one H200.", "HSE06 relaxation in our DFT code, 3 runs (397 atoms): 69 to 112 s each on one H100."]}